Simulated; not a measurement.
{"formula": "Rb3VO(CO3)(O2)2", "space_group": "Cm", "property": "orbital make-up of the electronic states", "method": {"name": "r²SCAN, with Löwdin's projections of the states", "program": "our DFT code", "known_error": "In our tests on 61 crystals, our DFT code and VASP agreed within 0.05 eV on a centre and 1 point on a share nine times in ten, but another choice of orbitals often changes a share by 10 to 60% of itself, and typically moves a centre by 0.1 eV, or by 0.3 for an early metal's d and 0.7 for a metal's p."}, "notes": ["Our DFT code projects the states on free atoms' orbitals, made orthogonal by Löwdin's method, and our own script averages over energy, so counts and shares are approximate.", "A shell's centre is the mean energy of the middle 80% of its filled states, over all its element's atoms, and its marks are the means around their 10% and 90% points. Its count includes its share of the bonds, so a formally empty shell has one too.", "What a shell has below the lowest energy that is counted, as in the 2s bands of N, O and F, is left out, so its count can be short.", "Energies are from the valence-band top, and states are counted down to −12 eV, or −17 for Rb 4p. A shell may have gaps between its marks, so its centre is a mean and needn't be a level. Weight in a distant band can pull a mark far out, and the centre too.", "The shares of the highest filled and the lowest empty state are means over any states that are degenerate with them. Those within 0.3 eV can differ, since a flatter band nearby can outweigh that state.", "The rest of the states lies in shells that aren't named, such as most elements' outer s, or in no orbital, as between the atoms. Most metals' empty p shells aren't projected on, so their neighbours' counts and shares take in part of that weight.", "These states are calculated without spin–orbit coupling, which would split Rb 4p.", "The remaining notes are on the crystal's structure and ground state.", "In a chromate or an alkali metal's vanadate, the gap in r²SCAN can be too wide, as four were by 15 to 23% in our tests."], "structure": {"cell": {"a": 9.122, "b": 9.632, "c": 5.845, "beta": 122.93}, "sites": [["Rb", "2a", 0, 0, 0], ["Rb", "4b", 0.0328, 0.282, 0.5473], ["V", "2a", 0.4025, 0, 0.9114], ["C", "2a", 0.7346, 0, 0.252], ["O", "2a", 0.2982, 0, 0.581], ["O", "2a", 0.6387, 0, 0.3513], ["O", "2a", 0.6465, 0, 0.9827], ["O", "2a", 0.8986, 0, 0.3937], ["O", "4b", 0.2925, 0.1334, -0.0013], ["O", "4b", 0.4251, 0.199, 0.9722]], "relaxed_in": "r²SCAN", "starting_structure": "a calculated one from the Open Quantum Materials Database"}, "values": {"filled_shells": {"Rb 4p": {"electrons_per_atom": 6.0, "centre_eV": -9.62, "lower_mark_eV": -9.9, "upper_mark_eV": -9.1}, "V 3d": {"electrons_per_atom": 2.9, "centre_eV": -3.53, "lower_mark_eV": -5.9, "upper_mark_eV": -1.7}, "C 2p": {"electrons_per_atom": 1.4, "centre_eV": -6.3, "lower_mark_eV": -6.9, "upper_mark_eV": -5.3}, "O 2p": {"electrons_per_atom": 4.6, "centre_eV": -3.49, "lower_mark_eV": -6.6, "upper_mark_eV": -0.6}}, "shares_within_0.3_eV_of_the_valence_band_top_percent": {"O 2p": 98, "the rest": 2}, "shares_within_0.3_eV_of_the_conduction_band_bottom_percent": {"V 3d": 69, "O 2p": 26, "the rest": 4}, "shares_of_the_highest_filled_state_percent": {"O 2p": 98, "the rest": 2}, "shares_of_the_lowest_empty_state_percent": {"V 3d": 69, "O 2p": 24, "the rest": 7}}, "ground_state": {"method": "r²SCAN", "program": "our DFT code", "energy_above_hull_meV_per_atom": 51, "magnetic_order": "none"}, "notes_on_the_results": {"notes": ["The highest energy at which Rb 4p holds most of the states is −9.29 eV, and the next band begins 1.05 eV above that."]}, "run_times": {"this_property": ["Our DFT code, r²SCAN single point with density of states (13 atoms, 5×5×5 k-mesh, 1,200-point k-mesh for the density of states): 63 s on 16 vCPUs (AMD EPYC)."]}}